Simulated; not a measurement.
{"formula": "Sc3ZnN", "space_group": "Pm-3m", "property": "vacancy", "of": {"defect": "Zn vacancy", "charge": 0}, "method": {"name": "r²SCAN supercell, relaxed in a fixed cell", "program": "dft", "known_error": "In 25 pure metals the vacancy's energy was 0.3 eV from the measured one on average and up to 1.1 eV off; no alloy or metallic compound was checked, and of magnetic compounds only two oxides, whose O vacancies were 0.3 and 0.9 eV too high."}, "notes": ["It is in a supercell of 50 atoms that repeats every 9.8 Å.", "In the compound the chemical potential of Zn is at most its element's, and wherever it is lower, the vacancy costs less by as much."], "caution": "Some of these results are doubtful; see the notes after them.", "structure": {"cell": {"a": 4.387}, "sites": [["Sc", "3c", 0, 0.5, 0.5], ["Zn", "1a", 0, 0, 0], ["N", "1b", 0.5, 0.5, 0.5]], "relaxed_in": "r²SCAN", "starting_structure": "a calculated one, made by putting other elements into a structure from the Materials Project or the Crystallography Open Database and relaxing it with the learned potential PET-OMat"}, "values": {"formation_energy_with_its_atom_put_in_its_element_eV": 3.22, "the_same_with_no_atom_moved_eV": 3.47, "element_as": "hcp Zn (space group P6_3/mmc)", "change_of_net_moment_muB": null}, "ground_state": {"method": "r²SCAN", "program": "dft", "energy_above_hull_meV_per_atom": 11, "magnetic_order": "none"}, "notes_on_the_results": {"notes": ["Relaxing moves the nearest atoms: 12 Sc by 0.02 to 0.15 Å outwards.", "The defect shifts the Fermi level of so small a cell, so the energy can lie 0.5 eV above a lone defect's.", "A learned potential (PET-OMat) gave DFT its first guess, and found no other low minimum by pushing the atoms around this vacancy.", "It came out with a moment of 1.9 μB, which isn't settled, since r²SCAN gives false moments to some non-magnetic metals.", "The remaining notes are on the crystal's structure and ground state.", "The crystal lies 11 meV per atom above another structure of this formula, one from OQMD in space group R-3c."]}, "run_times": {"this_property": ["The learned potential PET-OMat, relaxations of a supercell with a vacancy (49 atoms, 1 defect position): 38 s on 16 vCPUs (AMD EPYC).", "r²SCAN relaxation in a fixed cell (49 atoms, 3×3×3 k-mesh, 4 steps): 4 s on one H100 GPU.", "r²SCAN relaxation in a fixed cell, 2 runs (3×3×3 k-mesh): 27 s (50 atoms, 4 steps) and 3.2 min (49 atoms, spin-polarised, 5 steps) on 16 vCPUs (AMD EPYC).", "r²SCAN single point, 5 runs: from 5 s (5 atoms, 270 k-points) to 17 min (49 atoms, 3×3×3 k-mesh, spin-polarised) on 4 vCPUs, summing to 34 min.", "r²SCAN single point (49 atoms, 3×3×3 k-mesh, spin-polarised): 8 s on one H100 GPU.", "r²SCAN single point, 2 runs (49 atoms, spin-polarised): 28 s (3×3×3 k-mesh) and 8.5 min (180 k-points) on 16 vCPUs (AMD EPYC).", "Together these used 5.8 vCPU-hours and 13 s of an H100.", "Its runs, timed or not, include those on the perfect crystal, but not any shared ones behind its element's energy."]}}